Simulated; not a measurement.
{"formula": "HgZn3Te4", "space_group": "Pmn2_1", "property": "point defect", "of": {"defect": "interstitial H"}, "method": {"name": "HSE06 supercell at one k-point, with the atoms held where r²SCAN+rVV10 left them after a search in PBEsol, and corrected for its size", "program": "VASP 6.6.1, with our DFT code for the band gap and the permittivities, and pydefect 0.10.1 for the correction", "known_error": "Hydrogen's levels were 0.09 eV from measured ones on average in eight semiconductors."}, "notes": ["Charges from +1 to −1 were calculated, in a supercell of 48 atoms whose images lie 10.4 Å apart. There, at one mean-value k-point, away from Γ, VASP relaxed eleven defect structures with PBEsol, and then, with r²SCAN+rVV10, the best at each charge that the defect held. A relaxation stops, often at its first step in the second functional, once it is predicted to gain under 4 meV more in the first or 8 meV in the second, and that gain is counted. One that runs out of steps may have up to 50 meV left. The size correction (after Kumagai and Oba) uses a static permittivity of 11.6 to 12.3 by axis.", "Only its likeliest places were calculated, so a lower one may have been missed. Only the nearest neighbours are listed, so longer bonds may be left out.", "The remaining notes are on the crystal's structure and ground state.", "Without spin–orbit coupling, a narrow gap in r²SCAN+rVV10 of a compound of Sb, Te, Hg or Tl can be too wide as well as too narrow.", "With spin–orbit coupling a gap in r²SCAN+rVV10 is usually too narrow, so it needn't be nearer the real one than the gap without."], "structure": {"cell": {"a": 8.719, "b": 7.549, "c": 7.193}, "sites": [["Hg", "2a", 0, 0.1658, 0], ["Zn", "2a", 0, 0.8273, 0.4953], ["Zn", "4b", 0.2496, 0.335, 0.4935], ["Te", "2a", 0, 0.1617, 0.3906], ["Te", "2a", 0, 0.8155, 0.8617], ["Te", "4b", 0.2388, 0.6594, 0.3604]], "relaxed_in": "r²SCAN+rVV10", "starting_structure": "a calculated one from the Alexandria database"}, "values": {"host_band_gap_eV": 1.64, "stable_charges": [1, -1], "transition_levels": [{"charges": "+1/-1", "above_valence_band_eV": 0.96, "below_conduction_band_eV": 0.69}]}, "ground_state": {"method": "r²SCAN+rVV10", "program": "our DFT code", "energy_above_hull_meV_per_atom": 9, "magnetic_order": "none"}, "notes_on_the_results": {"notes": ["VASP then ran HSE06 on three of the defect's structures and on the perfect cell, with the atoms held. Those are the states that were stable in r²SCAN or might become so, and the hybrid hasn't tested any other charge. The valence-band top is the perfect cell's highest level, moved by r²SCAN's step from its k-point to the true top, and the gap of 1.6 eV is HSE06's by our DFT code. These values leave out spin–orbit coupling, which narrows the ground state's gap by 0.25 eV.", "As the Fermi level rises through the gap, the defect's charge goes from +1 to −1. (+1/−1) lies 0.96 eV above the valence-band top and 0.69 eV below the conduction-band bottom. It takes more than one electron at once (negative U), and there the charge 0 lies 0.51 eV higher.", "Counting from the valence-band top, the study from r²SCAN+rVV10's energies, in the same gap, has (+1/−1) at 0.81 eV.", "At a charge of +1, it has 1 Te at 1.69 Å and 1 Zn at 2.04 Å. At a charge of −1, it has 1 Zn at 1.59 Å, and one Zn atom has moved 1.3 Å towards it."]}, "run_times": {"this_property": ["Our DFT code, r²SCAN single point, 2 runs (16 atoms): 12 s (24 k-points) and 52 s (96 k-points) on 4 vCPUs.", "Our DFT code, r²SCAN single point with band energies (16 atoms, 24 k-points, bands at 54 k-points): 18 s on 16 vCPUs (AMD EPYC).", "Our DFT code, r²SCAN single point with band energies, 2 runs (16 atoms): 21 s (54 k-points, bands at 4 k-points) and 34 s (24 k-points, bands at 9 k-points) on 4 vCPUs.", "Our DFT code, HSE06 single point with band energies (16 atoms, 36 k-points, bands at 2 k-points): 2.8 min on 32 vCPUs (AMD EPYC).", "Our DFT code, r²SCAN DFPT Γ-point phonons, permittivity and Born charges with their ground state (16 atoms, 48 k-points, 180-point k-mesh for the density and further k-points of its own for the field's response): 13 min on 16 vCPUs (Intel Xeon).", "pydefect, finite-size charge corrections, 18 runs: 2 to 5 s each on 4 vCPUs (AMD EPYC), summing to 54 s.", "Its runs, timed or not, include those on the perfect crystal, and the semilocal search for the defect's structures."]}}